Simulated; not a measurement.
{"formula": "C10H8Cl4N2Zn", "space_group": "P-1", "property": "spin–orbit splittings at the band edges", "method": {"name": "r²SCAN with spin–orbit coupling", "program": "dft", "known_error": "In our tests on 11 semiconductors with no atom heavier than tellurium, r²SCAN's split-off energies were typically 5% under the measured ones (in Carrier and Wei, arXiv:cond-mat/0403409), while its gaps are usually too narrow, and its spin splittings have had only one test against measurement (Sakano et al., arXiv:1205.3005)."}, "notes": ["The bands, and so the gap, were made self-consistent with spin–orbit coupling, with no atom moved.", "The crystal has an inversion, which with time reversal keeps every level twofold, so no band's spins are split.", "The remaining notes are on the crystal's structure and ground state.", "In a crystal of molecules, the gap in r²SCAN+rVV10 was typically 35 to 45% narrower than by G₀W₀ in our tests."], "values": {"r²SCAN_gap_without_the_coupling_eV": 3.65, "r²SCAN_gap_with_the_coupling_eV": 3.65, "valence_top_at": "Γ", "conduction_bottom_at": "Γ", "valence_spin_splitting_meV": 0, "valence_spin_splitting_coefficient_α_eV_Å": 0, "conduction_spin_splitting_meV": 0, "conduction_spin_splitting_coefficient_α_eV_Å": 0}, "structure": {"cell": {"a": 7.224, "b": 7.682, "c": 12.985, "alpha": 84.97, "beta": 89.82, "gamma": 62.26}, "sites": [["N", "2i", 0.0651, 0.2217, 0.0893], ["N", "2i", 0.1431, 0.9869, 0.3192], ["H", "2i", 0.0693, 0.735, 0.2018], ["H", "2i", 0.157, 0.5257, 0.4702], ["H", "2i", 0.1727, 0.8636, 0.6512], ["H", "2i", 0.2407, 0.722, 0.8839], ["H", "2i", 0.2907, 0.1815, 0.8598], ["H", "2i", 0.3631, 0.1647, 0.051], ["H", "2i", 0.4596, 0.8195, 0.299], ["H", "2i", 0.4802, 0.513, 0.3905], ["Zn", "2i", 0.1335, 0.233, 0.2418], ["C", "2i", 0.029, 0.7525, 0.12], ["C", "2i", 0.0292, 0.1675, 0.5844], ["C", "2i", 0.0313, 0.0039, 0.6398], ["C", "2i", 0.1266, 0.7425, 0.9424], ["C", "2i", 0.1545, 0.6545, 0.4277], ["C", "2i", 0.1705, 0.204, 0.9147], ["C", "2i", 0.1771, 0.7293, 0.0468], ["C", "2i", 0.2117, 0.1931, 0.0197], ["C", "2i", 0.3227, 0.8174, 0.3318], ["C", "2i", 0.3333, 0.6481, 0.3846], ["Cl", "2i", 0.1477, 0.5179, 0.7031], ["Cl", "2i", 0.256, 0.1444, 0.5297], ["Cl", "2i", 0.4251, 0.6822, 0.0857], ["Cl", "2i", 0.4477, 0.2164, 0.2417]], "relaxed_in": "r²SCAN+rVV10", "starting_structure": "a measured one from the Crystallography Open Database"}, "ground_state": {"method": "r²SCAN+rVV10", "program": "dft", "energy_above_hull_meV_per_atom": 294, "magnetic_order": "none"}, "notes_on_the_results": {"notes": ["Without the coupling, neither edge is a threefold level that lies clear of the other bands, so no split-off energy is given."]}, "run_times": {"this_property": ["r²SCAN single point, 2 runs (50 atoms): 6 s (18 k-points) and 21 s (75 k-points) on 16 vCPUs (AMD EPYC).", "r²SCAN single point with band energies, 2 runs (50 atoms, 18 k-points): 8 s (bands at 7 k-points) and 25 s (bands at 88 k-points) on 16 vCPUs (AMD EPYC).", "r²SCAN+SOC single point with band energies (50 atoms, 18 k-points, with a search for the band edges over many further k-points): 27 s on 16 vCPUs (AMD EPYC).", "Together these used 23 vCPU-minutes."]}}